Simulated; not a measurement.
{"formula": "Mg2SeS", "space_group": "R-3m", "property": "large polarons", "method": {"name": "r²SCAN, by Fröhlich's model and Feynman's solution of it, from the band masses, the Born charges and the vibrations at Γ", "program": "dft", "known_error": "In our tests on six simple semiconductors and halides, the electrons' coupling lay within 20% of the value that follows from measurements in five (listed by Devreese, arXiv:cond-mat/0004497) and was half of it in CuCl (whose measured phonon we took from memory), and holes, edges of d or f bands and compounds of Pb, Bi or Po weren't tested."}, "notes": ["Spin–orbit coupling is left out. Where an edge is made of the levels of Se, other than s levels, it can change that carrier's mass severalfold, and the other values change with the mass.", "Masses are in electron masses, at the polar phonons' energy from each band edge, and α is the Fröhlich coupling. The model leaves out short-range forces, which can trap a carrier whatever its α.", "Here k is in the reciprocal vectors of the cell that is given.", "The remaining notes are on the crystal's structure and ground state.", "The gap in r²SCAN is typically 20 to 30% too narrow, by our tests."], "values": {"electron_frohlich_coupling": 1.27, "electron_polaron_binding_meV": 57, "electron_polaron_mass_m_e": 0.42, "hole_frohlich_coupling": 2.08, "hole_polaron_binding_meV": 95, "hole_polaron_mass_m_e": 1.3, "mean_longitudinal_polar_phonon_meV": 44}, "structure": {"cell": {"a": 3.775, "c": 18.497}, "sites": [["Mg", "6c", 0, 0, 0.2469], ["Se", "3a", 0, 0, 0], ["S", "3b", 0, 0, 0.5]], "relaxed_in": "r²SCAN", "starting_structure": "a calculated one from the Alexandria database"}, "ground_state": {"method": "r²SCAN", "program": "dft", "energy_above_hull_meV_per_atom": 19, "magnetic_order": "none"}, "notes_on_the_results": {"notes": ["ε∞ is 5.33 and ε₀ is 16.0, and 1/ε∞ − 1/ε₀, as a mean over directions, is 0.125. The longitudinal polar modes that screen most lie at about 45 meV.", "Electrons, at the zone-boundary point k = (0, 0.5, 1): the conductivity mass is 0.33, and α uses ⟨√m⟩² = 0.33. Summed over the polar modes, α is 1.27, and with a mean phonon of 44 meV the length √(ħ/2mω) is 16.0 Å. The polaron is bound by 57.1 meV, and its mass is 0.42.", "Holes, at Γ: the conductivity mass is 0.84, and α uses ⟨√m⟩² = 0.90, over 2 bands. Summed over the polar modes, α is 2.08, and with a mean phonon of 44 meV the length √(ħ/2mω) is 9.8 Å. The polaron is bound by 95.0 meV, and its mass is 1.3. With the band's anisotropy, the coupling is taken to add to the polaron's mass as α = 2.38 would in a round band. The bands' mixing, which is left out, would make the polaron heavier. By direction and band, the masses run from about 0.18 to 8.5 or more, so one mass stands for them only roughly."]}, "run_times": {"this_property": ["r²SCAN DFPT Γ-point phonons, permittivity and Born charges with their ground state (4 atoms, 108 k-points, further k-points of its own for the field's response): 18 s on 4 vCPUs (AMD EPYC).", "r²SCAN single point with band energies, 2 runs (4 atoms, 108 k-points): 5 s (bands at 56 k-points) and 6 s (bands at 98 k-points) on 4 vCPUs (AMD EPYC).", "Together these used 1.9 vCPU-minutes."]}}